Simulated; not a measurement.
{"formula": "RbH3Te", "space_group": "Pnnm", "property": "refractive index and optical absorption", "method": {"name": "r²SCAN by independent particles, moved to HSE06's gap, without excitons, local fields, phonons or spin–orbit coupling", "program": "dft", "known_error": "In our tests on 54 crystals with direct gaps over 1.2 eV, it missed the refractive index measured below the gap by 3% on average, while Abbe numbers were about a quarter too high, and absorption near the edge was often only half the measured."}, "notes": ["Local fields, which are strong in a molecule or a molecular ion, would lower the index most along its bonds, and can halve the birefringence. If p, d or f levels of Te form a band edge, spin–orbit coupling mixes them, which can brighten a weak or forbidden transition, though not one that parity forbids, and can shrink the spread between polarisations.", "The onsets share the error of HSE06's gap. In our tests on 150 semiconductors to which it gave 1 to 4 eV, HSE06 missed the measured gap by 0.3 eV on average, and was up to about 1 eV too narrow in ionic ones.", "Coordinates of k are in the reciprocal axes of the conventional cell.", "The remaining notes are on the crystal's structure and ground state.", "With spin–orbit coupling a gap in r²SCAN is usually too narrow, so it needn't be nearer the real one than the gap without."], "caution": "Some of these results are doubtful; see the notes after them.", "values": {"refractive_index_at_long_wavelengths": 2.02, "electronic_permittivity": 4.09, "refractive_index_at_589_nm": 2.24, "refractive_index_at_589_nm_by_polarisation": {"along a": 2.77, "along b": 1.95, "along c": 1.9}, "birefringence_at_long_wavelengths": 0.454, "birefringence_at_589_nm": 0.874, "abbe_number": null, "onset_of_direct_absorption_at_1_per_μm_eV": 1.59, "onset_above_band_gap_eV": 0.27, "onset_of_direct_absorption_at_10_per_μm_eV": 3.47, "direct_absorption_at_589_nm_per_μm": 1.6, "efficiency_of_an_ideal_solar_cell_0.5_μm_thick_by_direct_absorption_percent": 16.7}, "structure": {"cell": {"a": 6.696, "b": 11.071, "c": 5.827}, "sites": [["Rb", "4g", 0.0167, 0.3121, 0], ["H", "4e", 0, 0, 0.4357], ["H", "4g", 0.4367, 0.7527, 0], ["H", "4g", 0.4495, 0.6853, 0], ["Te", "4g", 0.2912, 0.007, 0]], "relaxed_in": "r²SCAN", "starting_structure": "a calculated one from the Alexandria database"}, "ground_state": {"method": "r²SCAN", "program": "dft", "energy_above_hull_meV_per_atom": 24, "magnetic_order": "none"}, "notes_on_the_results": {"notes": ["Every transition is moved up by 0.51 eV, which makes the least direct gap 1.57 eV, as in HSE06. The band gap in HSE06 is 1.32 eV, and without phonons nothing is absorbed between the two.", "The transition across r²SCAN's least direct gap, at the zone-boundary point k = (0.5, 0.5, 0.5), is weak: its Kane energy 2|p|²/m is 0.13 eV, as a mean over polarisations (0.00 along a, 0.00 along b and 0.38 along c). Several states lie at each end, and the Kane energy is summed over those at one end. The first transition at that point whose mean Kane energy is 1 eV or more lies 1.83 eV higher.", "Some polarisation reaches 1 per μm at 1.57 eV, but from 2.87 to 3.08 eV none does, and only at 4.39 eV do they all. By axis, it is first reached at 1.90 eV along a, 4.39 eV along b and 1.57 eV along c. In between, the strongest absorption falls back to 0.82 per μm, at 3.02 eV.", "Up to 9 eV, the mean ε₂, smoothed by 0.1 eV, has peaks of 0.70 at 2.3 eV, 5.9 at 3.7 eV, 4.3 at 4.8 eV and 5.4 at 5.8 eV.", "Light of 589 nm lies above the direct gap, so the index there is the real part of a complex one, which we haven't tested and which can change fast with the wavelength. The mean index doesn't rise from 656 nm to 486, where it is 2.14 and 2.14, so it has no Abbe number.", "Sunlight (AM1.5G) offers 35.5 mA/cm² above the band gap of 1.32 eV, of which a film 500 nm thick on a mirror, with no reflection at its front, absorbs 18.1 by direct transitions. With only the radiative loss of a perfect absorber with that gap, a film's efficiency would be 16.7%.", "Spin–orbit coupling, which is left out, narrows the least direct gap by 0.08 eV, and may move the onsets by as much.", "A weaker band lies below the main absorption, and the onset at 1 per μm may be either's.", "The remaining notes are on the crystal's structure and ground state.", "The crystal's relaxation began in space group P2_1/c with 20 atoms in the primitive cell, and ended within 0.03 Å of the higher symmetry of space group Pnnm.", "Without spin–orbit coupling, a narrow gap in r²SCAN of a compound of Sb, Te, Hg or Tl can be too wide as well as too narrow."]}, "run_times": {"this_property": ["HSE06 single point with band energies (20 atoms, 40 k-points, bands at 5 k-points): 13 s on 32 vCPUs (AMD EPYC).", "r²SCAN single point with independent-particle optics (20 atoms, 72 k-points, 138 bands, k·p interpolation between the k-points): 29 s on 16 vCPUs (Intel Xeon).", "r²SCAN single point with independent-particle optics (20 atoms, 72 k-points, 1 k-point for the optics, 29 empty bands): 13 s on 16 vCPUs (Intel Xeon).", "Together these used 18 vCPU-minutes."]}}